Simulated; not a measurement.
{"material": "amorphous SiO₂/largely crystalline HfO₂ with an oxide layer of 50% Be and 50% Ho, at 10.9×10¹⁴ cations/cm²", "family": "thinner and thicker dipole layers between amorphous silica and largely crystalline hafnia", "design": {"dopant": "Ho", "codopant": "Be", "share": 50, "cations": 12}, "added_cations_1e14_per_cm2": {"Be": 5.44, "Ho": 5.44}, "method": "Learned potentials made this structure. NEP89 quenched the two films, and PET-MAD relaxed them, and then, with every mass set to 25 u, melted the middle of the stack at 5000 K, held it at 3200 K for 4.5 ps, cooled it to 1400 K in 9 ps and then to 100 K, and relaxed it. r²SCAN in our DFT code at 500 eV (PAW, Γ point, dipole correction) then relaxed it for up to 12 steps, towards 0.12 eV/Å. Atoms tagged 0 stayed where the potentials put them, and those tagged 2 moved as one body. The undoped stacks' and crystalline oxides' values were calculated beforehand in our DFT code, with the same PAW files. A threshold shift is the vacuum step of a blank, which is the same stack with a layer of HfO₂, less this stack's. The learned potential is poor for open 4f shells, so it melted Y in place of Ho, and only the DFT relaxation tells the two apart. There Ho is trivalent, with its 4f electrons held in the core, so their levels are left out of the gap. The blank's layer has as many cations as this one. What HSE06 adds to the blank is taken from a blank with eight. No cell was tested for whether bonds still join the silica to the hafnia.", "check_against_measurements": "At this dose the method failed its check. With La, Al and Y, mean shifts from the blank were 0.37 V off, where predicting no shift gives 0.29, though the three came out in the measured order. From the stack with no layer, which wasn't the check's zero, they were 0.20 V off. The measured values were interpolated or scaled from other doses, and the other elements and quantities are unchecked at this one. No measured shift was compared for Be. No measured shift was compared for Ho.", "limits": "There is no silicon channel, gate metal or fixed charge, and the layer was put at the interface by hand. The potentials have no explicit long-range electrostatics. PET-MAD's energies favour large dipoles more than r²SCAN's do, so it probably exaggerates differences between layers. The slab's free faces can set its gap. The melt's height is fixed by an assumed volume for each oxide, which the added thickness mostly repeats.", "note": "This is one small glass. Its step scatters from glass to glass by 0.6 to 1.2 V, depending on the layer, so only the mean of many is a prediction. A state's shares are as our DFT code divides it among the atoms, and another division would give other shares.", "caution": "Some of these results are doubtful; see the notes after them.", "zero_of_the_shifts": "The blank only adds HfO₂ to HfO₂, which should shift nothing, yet its vacuum step lies 0.41 ± 0.05 V from that of the stack with no layer, for an unknown cause. So the zero of these shifts is unsure by about that much, and those from the blank were mostly more negative than the measured ones. This layer's mean shift is negative from the blank and positive from the stack with no layer, so the calculation doesn't show which way it moves a threshold.", "threshold_shift_of_all_cells_V": {"mean": -0.375, "standard_error": 0.075, "cells": 128, "mean_from_the_stack_with_no_layer": 0.035}, "r2SCAN": {"vacuum_step_hafnia_less_silica_eV": 0.173, "slab_gap_eV": 4.084, "highest_filled_state_shares": {"O": 0.95, "Si": 0.0, "Hf": 0.05, "Ho": 0.0, "Be": 0.0}, "lowest_empty_state_shares": {"O": 0.66, "Si": 0.32, "Hf": 0.0, "Ho": 0.01, "Be": 0.01}, "threshold_shift_V": -1.581, "largest_force_left_eV_per_angstrom": 0.191, "dopants": {"Be": {"effective_coordination_number": 2.86, "oxygen_bond_angstrom": 1.542, "share_of_its_oxygens_on_Si": 0.64, "share_of_its_oxygens_on_Hf": 0.07}, "Ho": {"effective_coordination_number": 5.4, "oxygen_bond_angstrom": 2.251, "share_of_its_oxygens_on_Si": 0.32, "share_of_its_oxygens_on_Hf": 0.56}}, "Si_O_Si_bridges": 43, "oxygens_on_one_Si": 10, "O_O_bonds": 0}, "structure_from_the_learned_potentials": {"cell_angstrom": [10.5, 10.5, 29.0], "elements": "O O Si O O O O O O O Si O O O Si Si O O Si Si O O Si Si O O Si O Si Si O Si Si Si Si Si O Si Si O Si O Si O O O O O Si O O O O O O Si O O O O O O O Si O O Si O O O O O Hf O O Hf O O O O O Hf Hf Hf O Hf O O O O Hf O O O Hf O O Hf Hf O O O O O O O Hf O O O Hf Hf Hf O O O O O O O O Hf O O O Hf Hf Hf O Hf O Hf O O Hf O O O O Hf Hf Hf O O Ho Ho O O O Ho Be O O O Ho O O O O Be Be Ho Ho Be O O Be O O Be O", "tags": "010111010010110100001001011111000111000000000101000011110111110111111000211212212211112222212211112211211212211121122121221121121222211211221221111111111111111111111111111", "positions_angstrom": [[8.918, 8.432, 8.24], [3.036, 0.408, 11.987], [9.775, 1.052, 7.006], [8.029, 10.288, 10.015], [0.377, 5.961, 10.549], [5.608, 0.603, 10.959], [4.837, 8.443, 7.838], [0.702, 7.567, 12.806], [6.283, 1.078, 8.454], [0.777, 1.049, 6.419], [6.436, 8.058, 11.739], [5.702, 6.305, 5.409], [0.551, 0.697, 11.037], [4.768, 6.543, 9.866], [7.134, 6.383, 6.282], [1.38, 8.684, 13.784], [3.78, 4.45, 5.154], [2.109, 9.531, 5.294], [1.842, 8.138, 6.135], [5.511, 2.351, 7.808], [9.913, 8.388, 10.642], [2.535, 3.349, 7.108], [4.111, 5.93, 5.805], [7.896, 3.869, 10.272], [6.579, 3.515, 7.585], [2.176, 7.916, 10.77], [0.431, 1.671, 9.758], [4.426, 4.606, 11.922], [0.677, 7.467, 11.132], [8.582, 8.774, 9.782], [4.159, 5.885, 7.429], [8.142, 3.76, 7.307], [2.794, 3.078, 8.677], [1.451, 0.803, 12.401], [1.129, 4.518, 10.648], [8.591, 4.824, 13.268], [8.94, 2.442, 6.706], [2.239, 0.499, 5.992], [9.228, 8.556, 6.649], [8.087, 7.658, 5.88], [5.133, 6.892, 8.272], [8.111, 5.044, 6.282], [3.501, 2.99, 5.843], [4.367, 2.756, 8.877], [4.866, 2.257, 6.334], [0.155, 3.202, 10.364], [2.849, 6.98, 5.486], [6.454, 4.597, 10.146], [3.508, 9.333, 8.167], [3.264, 0.193, 7.273], [6.653, 6.576, 7.824], [2.259, 8.384, 7.704], [7.246, 7.979, 10.334], [1.7, 4.51, 12.184], [3.306, 4.788, 14.355], [4.226, 10.268, 11.082], [0.204, 7.961, 6.192], [2.334, 4.363, 9.566], [7.615, 2.278, 10.453], [6.138, 6.475, 12.056], [4.818, 8.74, 11.614], [3.566, 6.783, 12.79], [8.663, 4.085, 8.818], [6.886, 0.922, 9.97], [3.615, 9.905, 9.651], [8.522, 4.445, 11.664], [5.383, 5.442, 10.97], [1.911, 1.807, 9.125], [7.285, 4.304, 14.132], [9.102, 10.183, 6.397], [2.8, 1.732, 5.061], [9.939, 0.973, 8.626], [10.336, 7.833, 23.512], [5.083, 10.165, 20.252], [8.526, 2.416, 20.001], [6.836, 2.585, 23.515], [3.4, 7.467, 17.935], [1.589, 3.878, 23.886], [3.336, 1.11, 22.125], [6.822, 7.501, 17.995], [10.335, 9.084, 21.929], [3.336, 2.584, 23.513], [5.033, 0.881, 18.498], [10.328, 8.777, 19.759], [5.032, 7.764, 14.925], [8.652, 6.126, 18.557], [8.586, 1.439, 23.939], [3.336, 6.361, 22.127], [6.837, 6.36, 22.126], [8.585, 9.128, 23.887], [8.587, 5.248, 22.414], [8.63, 10.201, 20.256], [10.337, 6.362, 22.123], [1.585, 1.437, 23.937], [1.593, 0.946, 18.519], [8.555, 5.515, 16.561], [10.314, 7.335, 18.014], [10.336, 3.477, 19.841], [3.336, 7.834, 23.514], [5.086, 1.438, 23.938], [1.487, 10.192, 20.222], [10.364, 4.866, 18.428], [10.336, 1.111, 22.126], [1.678, 0.301, 16.538], [5.405, 5.217, 16.374], [5.087, 6.688, 23.939], [5.069, 6.091, 18.36], [6.835, 9.083, 21.93], [10.335, 3.835, 21.932], [6.879, 4.898, 18.438], [6.819, 8.724, 19.84], [8.563, 0.932, 18.524], [6.838, 7.833, 23.514], [8.338, 0.491, 16.471], [1.637, 4.963, 20.256], [5.082, 3.878, 23.887], [8.583, 3.88, 23.889], [8.7, 8.428, 15.204], [6.836, 1.111, 22.127], [5.103, 2.378, 20.022], [8.589, 6.687, 23.939], [5.086, 10.497, 22.414], [8.584, 7.659, 19.968], [3.344, 2.08, 18.239], [3.336, 3.834, 21.929], [3.345, 3.527, 19.796], [6.795, 3.499, 19.882], [1.585, 10.498, 22.411], [5.065, 4.951, 20.209], [5.086, 5.248, 22.414], [5.086, 9.128, 23.887], [8.585, 10.499, 22.414], [6.836, 3.833, 21.931], [1.593, 7.636, 19.874], [3.359, 8.686, 19.846], [1.584, 9.128, 23.885], [1.596, 2.432, 20.034], [8.602, 4.955, 20.298], [3.336, 9.082, 21.93], [10.336, 2.584, 23.515], [1.57, 6.089, 18.465], [1.585, 5.248, 22.414], [1.585, 6.688, 23.939], [10.318, 2.056, 18.241], [7.129, 3.918, 16.45], [10.212, 10.146, 15.911], [2.953, 8.988, 13.965], [5.087, 7.586, 19.913], [0.938, 8.318, 15.295], [3.262, 9.24, 16.349], [0.788, 3.608, 13.174], [1.534, 5.694, 16.345], [10.214, 10.032, 18.192], [6.85, 10.123, 18.416], [6.844, 9.195, 16.357], [6.787, 2.244, 18.05], [8.657, 6.436, 13.561], [3.335, 4.908, 18.293], [5.054, 10.454, 16.555], [3.983, 7.898, 13.832], [2.629, 5.092, 15.606], [5.351, 5.65, 14.244], [10.103, 6.457, 15.466], [3.471, 7.591, 11.474], [1.234, 2.166, 13.169], [0.769, 10.157, 13.4], [8.221, 7.905, 13.831], [3.309, 10.067, 18.436], [10.045, 4.316, 13.849], [3.132, 5.107, 12.774], [7.232, 8.693, 12.95]]}, "structure_after_r2SCAN": {"cell_angstrom": [10.5, 10.5, 29.0], "elements": "O O Si O O O O O O O Si O O O Si Si O O Si Si O O Si Si O O Si O Si Si O Si Si Si Si Si O Si Si O Si O Si O O O O O Si O O O O O O Si O O O O O O O Si O O Si O O O O O Hf O O Hf O O O O O Hf Hf Hf O Hf O O O O Hf O O O Hf O O Hf Hf O O O O O O O Hf O O O Hf Hf Hf O O O O O O O O Hf O O O Hf Hf Hf O Hf O Hf O O Hf O O O O Hf Hf Hf O O Ho Ho O O O Ho Be O O O Ho O O O O Be Be Ho Ho Be O O Be O O Be O", "tags": "010111010010110100001001011111000111000000000101000011110111110111111000211212212211112222212211112211211212211121122121221121121222211211221221111111111111111111111111111", "positions_angstrom": [[8.918, 8.432, 8.24], [3.094, 0.258, 12.008], [9.775, 1.052, 7.006], [8.018, 10.26, 10.009], [0.219, 5.772, 10.432], [5.605, 0.562, 10.948], [4.837, 8.443, 7.838], [0.693, 7.304, 12.58], [6.283, 1.078, 8.454], [0.777, 1.049, 6.419], [6.481, 7.95, 11.762], [5.702, 6.305, 5.409], [0.646, 0.526, 10.966], [4.657, 6.523, 9.861], [7.134, 6.383, 6.282], [1.425, 8.355, 13.57], [3.78, 4.45, 5.154], [2.109, 9.531, 5.294], [1.842, 8.138, 6.135], [5.511, 2.351, 7.808], [9.847, 8.284, 10.594], [2.535, 3.349, 7.108], [4.111, 5.93, 5.805], [7.847, 3.837, 10.209], [6.579, 3.515, 7.585], [2.04, 7.661, 10.404], [0.482, 1.561, 9.748], [4.508, 4.335, 11.772], [0.58, 7.28, 10.939], [8.531, 8.736, 9.772], [4.159, 5.885, 7.429], [8.142, 3.76, 7.307], [2.794, 3.078, 8.677], [1.501, 0.579, 12.37], [1.033, 4.384, 10.594], [8.603, 4.529, 13.161], [8.94, 2.442, 6.706], [2.239, 0.499, 5.992], [9.228, 8.556, 6.649], [8.087, 7.658, 5.88], [5.133, 6.892, 8.272], [8.111, 5.044, 6.282], [3.501, 2.99, 5.843], [4.367, 2.756, 8.877], [4.866, 2.257, 6.334], [0.118, 3.05, 10.332], [2.849, 6.98, 5.486], [6.457, 4.648, 10.008], [3.508, 9.333, 8.167], [3.264, 0.193, 7.273], [6.653, 6.576, 7.824], [2.259, 8.384, 7.704], [7.2, 7.934, 10.293], [1.671, 4.298, 12.084], [3.365, 4.519, 14.105], [4.296, 10.126, 11.134], [0.204, 7.961, 6.192], [2.271, 4.348, 9.528], [7.546, 2.264, 10.419], [6.153, 6.351, 11.991], [4.974, 8.701, 11.722], [3.502, 6.483, 12.326], [8.663, 4.085, 8.818], [6.865, 0.888, 9.97], [3.652, 9.766, 9.695], [8.548, 4.351, 11.543], [5.371, 5.357, 10.925], [1.949, 1.771, 9.1], [7.27, 3.907, 13.87], [9.102, 10.183, 6.397], [2.8, 1.732, 5.061], [9.939, 0.973, 8.626], [10.358, 7.098, 23.113], [5.114, 9.474, 19.85], [8.548, 1.749, 19.62], [6.858, 1.85, 23.115], [3.458, 6.864, 17.557], [1.611, 3.143, 23.487], [3.358, 0.375, 21.726], [6.791, 6.921, 17.592], [10.356, 8.349, 21.529], [3.358, 1.848, 23.113], [5.061, 0.258, 18.135], [10.342, 8.132, 19.356], [5.026, 7.345, 14.535], [8.669, 5.463, 18.211], [8.608, 0.704, 23.54], [3.358, 5.626, 21.728], [6.859, 5.625, 21.727], [8.607, 8.393, 23.487], [8.608, 4.512, 22.014], [8.66, 9.518, 19.853], [10.359, 5.627, 21.724], [1.607, 0.702, 23.538], [1.649, 0.31, 18.151], [8.577, 4.914, 16.216], [10.321, 6.698, 17.617], [10.368, 2.805, 19.447], [3.358, 7.099, 23.114], [5.108, 0.702, 23.539], [1.503, 9.504, 19.82], [10.389, 4.233, 18.064], [10.358, 0.376, 21.727], [1.768, -0.229, 16.183], [5.426, 4.65, 16.051], [5.109, 5.952, 23.539], [5.097, 5.485, 18.012], [6.857, 8.348, 21.531], [10.357, 3.1, 21.533], [6.903, 4.29, 18.07], [6.833, 8.072, 19.43], [8.585, 0.312, 18.163], [6.86, 7.098, 23.114], [8.326, 0.016, 16.107], [1.678, 4.27, 19.859], [5.104, 3.143, 23.488], [8.605, 3.145, 23.489], [8.86, 8.018, 15.078], [6.858, 0.376, 21.727], [5.128, 1.707, 19.665], [8.61, 5.952, 23.54], [5.108, 9.762, 22.014], [8.597, 6.995, 19.573], [3.39, 1.465, 17.852], [3.358, 3.099, 21.529], [3.375, 2.876, 19.394], [6.811, 2.843, 19.485], [1.607, 9.763, 22.012], [5.075, 4.267, 19.8], [5.108, 4.513, 22.015], [5.107, 8.393, 23.488], [8.607, 9.764, 22.014], [6.858, 3.098, 21.531], [1.608, 6.976, 19.48], [3.385, 8.026, 19.448], [1.606, 8.393, 23.485], [1.633, 1.765, 19.648], [8.62, 4.254, 19.904], [3.358, 8.347, 21.53], [10.358, 1.849, 23.115], [1.592, 5.438, 18.114], [1.607, 4.513, 22.015], [1.607, 5.952, 23.539], [10.353, 1.418, 17.846], [7.144, 3.348, 16.099], [10.255, 9.752, 15.593], [2.994, 8.629, 13.644], [5.112, 6.915, 19.572], [1.042, 7.898, 15.06], [3.316, 8.666, 15.997], [0.812, 3.362, 13.102], [1.542, 5.161, 16.024], [10.226, 9.405, 17.784], [6.886, 9.524, 18.035], [6.887, 8.736, 15.988], [6.793, 1.656, 17.677], [8.654, 6.115, 13.469], [3.35, 4.278, 17.859], [5.074, 9.907, 16.191], [4.046, 7.584, 13.351], [2.75, 4.623, 15.424], [5.401, 5.26, 14.033], [10.157, 6.066, 15.337], [3.305, 7.072, 10.926], [1.263, 1.925, 13.152], [0.806, 9.858, 13.264], [8.365, 7.584, 13.71], [3.342, 9.448, 18.067], [10.04, 3.999, 13.715], [3.149, 4.848, 12.572], [7.392, 8.487, 12.939]]}, "notes_on_the_results": {"known_limit": "Where our DFT code holds a lanthanide's 4f shell in the core, it uses pslibrary's PAW files with an added f projector. That projector was set by agreement with VASP, so a repeat in VASP isn't wholly independent. "}, "run_times": ["melt and quench of 2 cells with the learned potential PET-MAD, 64 runs (171 atoms): 2,297 to 5,352 s each on 4 vCPUs (AMD EPYC, Intel Xeon).", "r²SCAN relaxation in our DFT code, 128 runs (171 atoms): 134 to 730 s each on 16 vCPUs (AMD EPYC, Intel Xeon).", "HSE06 single point in our DFT code, 4 runs (171 atoms): 404 to 484 s each on 16 vCPUs (AMD EPYC)."]}